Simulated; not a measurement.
{"formula": "Y2ZrAg", "space_group": "P4/mmm", "property": "relaxed structure and formation energy", "method": {"name": "r²SCAN", "program": "dft", "known_error": "On alloys and other crystals with few anions or none in our tests, it missed measured formation enthalpies by 0.05 eV per atom and volumes by 1.5% on average. Its competing phases and elements may have used any of our builds. Put on one zero, their energies agreed within 0.13 meV per atom in nine of ten, but about one magnetic run in fifty ended in another state."}, "notes": ["A learned potential took the relaxation's first steps, and DFT finished it. No distortion of lower symmetry was looked for, except any that an order of spins or orbitals brings, so the crystal may be unstable against one.", "The hull is built from a list of measured and predicted phases of these elements, in the same method. Most of those were relaxed by a learned potential and then loosely by DFT, which in a few left the potential's cell as it was.", "In our tests the cohesive energies of 22 transition metals missed by 0.4 eV per atom on average, and a compound carries its elements' errors in proportion.", "The states at the Fermi level are averaged over about 0.1 eV.", "The formation energy is relative to hcp Y (ferromagnetic in r²SCAN, unlike the real metal; the moments lower that metal by about 40 meV per Y atom), ω-Zr (lower in r²SCAN than its usual form) and fcc Ag.", "Our list of phases has no other structure of this formula, so none was compared."], "caution": "Some of these results are doubtful; see the notes after them.", "values": {"formation_energy_eV_per_atom": -0.083, "energy_above_hull_meV_per_atom": 82, "cohesive_energy_eV_per_atom": 4.28, "band_gap_eV": 0.0, "states_at_fermi_level_per_eV_per_atom": 0.79, "unenhanced_sommerfeld_coefficient_mJ_per_K2_per_mol_of_atoms": 1.87, "density_g_per_cm3": 6.1, "volume_Å3_per_atom": 25.66, "magnetic_order": "antiferromagnetic", "kind_of_order_is_decided_in_this_method": true, "net_moment_μB_per_formula_unit": 0.0, "dimensions_of_bonding": 3, "is_polar": false, "nearest_neighbours_Å": {"Y–Ag": 3.15, "Y–Zr": 3.36}, "neighbours": {"Y": "4 Ag at 3.15 Å, 4 Zr at 3.36 Å and 4 Y at 3.45 Å [cuboctahedron]", "Zr": "8 Y at 3.36 Å and 4 Zr at 3.45 Å [cuboctahedron]", "Ag": "8 Y at 3.15 Å and 4 Ag at 3.45 Å [cuboctahedron]"}, "lowest_mixture_of_other_formulas": [{"formula": "Y2Ag", "space_group": "Pnma", "share_of_atoms": 0.75, "formation_energy_eV_per_atom": -0.221, "structure_is_by_analogy": true}, {"formula": "Zr", "share_of_atoms": 0.25}], "energy_above_that_mixture_meV_per_atom": 82}, "structure": {"cell": {"a": 3.455, "c": 8.599}, "sites": [["Y", "2g", 0, 0, 0.2687], ["Zr", "1c", 0.5, 0.5, 0], ["Ag", "1d", 0.5, 0.5, 0.5]], "relaxed_in": "r²SCAN", "before_relaxation": {"source": "a calculated one from the Alexandria database", "space_group": "P4/mmm", "cell": {"a": 3.455, "c": 8.617}, "sites": [["Y", "2g", 0, 0, 0.2653], ["Zr", "1c", 0.5, 0.5, 0], ["Ag", "1d", 0.5, 0.5, 0.5]]}}, "notes_on_the_results": {"notes": ["DFT often gives a metal weak moments that the real one lacks, so this one's may not be real."]}, "run_times": {"relaxation_and_ground_state": ["The learned potential PET-MAD, first guess at the structure, which DFT may not use (4 atoms): 10 s on 4 vCPUs (AMD EPYC).", "r²SCAN single point, 15 runs: from 6 s (4 atoms, 294 k-points, light settings) to 28 s (8 atoms, 192 k-points, spin-polarised, light settings) on 4 vCPUs (AMD EPYC), summing to 2.9 min.", "r²SCAN single point (8 atoms, 1,000 k-points, spin-polarised): 20 s on 16 vCPUs (AMD EPYC).", "r²SCAN relaxation, 2 runs (4 atoms, 384 k-points): 9 s (2 steps) and 12 s (5 steps) on 4 vCPUs (AMD EPYC).", "r²SCAN relaxation (4 atoms, 2,000 k-points, 4 steps): 11 s on 16 vCPUs (AMD EPYC).", "r²SCAN single point with band energies (8 atoms, 1,000 k-points, bands at 121 k-points, spin-polarised): 29 s on 16 vCPUs (AMD EPYC).", "Together these used 30 vCPU-minutes."]}}